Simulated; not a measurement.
{"formula": "YBiO2S", "space_group": "P3m1", "property": "Pockels effect", "method": {"name": "r²SCAN perturbation theory for χ⁽²⁾, the Raman tensors, the Born charges and the vibrations at Γ, in a clamped cell at 0 K and at low optical frequency", "program": "The DFT code, with our own scripts for combining those by Veithen, Gonze and Ghosez's formula", "known_error": "In our tests on ten bulk crystals with gaps over 1.5 eV in r²SCAN, a main entry was typically 16% from the measured one and 0.6 to 1.3 times it, but three or four times off against films of AlN and GaN, and other entries were rougher."}, "notes": ["r is in Voigt's notation, with x along a and z along c. Symmetry gives the entries that aren't listed, and all change sign in the inverted crystal.", "Each largest value is over all polarisations of the light and directions of the field. The field's sense, which isn't given, is the one that makes r positive, and its parts' signs follow that.", "A field E changes the refractive index n by −n³rE/2.", "A direction in square brackets is a lattice vector's.", "If spin–orbit coupling, which this response leaves out, makes the real gap narrower than r²SCAN's is without it, the electrons' response is probably larger.", "Where a cation has a lone pair, as Pb, Bi and Sn can, r²SCAN can greatly overstate the polar distortion, as it did in PbTiO₃ and Sn₂P₂S₆.", "The tests that give the known error had no compound of Bi.", "The remaining notes are on the crystal's structure and ground state.", "Without spin–orbit coupling, the gap in r²SCAN of a compound of Pb, Bi or Po can be far wider than the real one, as it is in PbTe and Bi₂Te₃.", "With spin–orbit coupling a gap in r²SCAN is usually too narrow, so it needn't be nearer the real one than the gap without."], "structure": {"cell": {"a": 3.868, "c": 6.74}, "sites": [["Y", "1a", 0, 0, 0], ["Bi", "1b", "1/3", "2/3", 0.4373], ["O", "1a", 0, 0, 0.3376], ["O", "1b", "1/3", "2/3", 0.0901], ["S", "1c", "2/3", "1/3", 0.733]], "relaxed_in": "r²SCAN", "starting_structure": "a calculated one from the Open Quantum Materials Database"}, "values": {"largest_r_pm_per_V": 9.84, "largest_n3r_pm_per_V": 165, "largest_n3r_over_the_permittivity_along_the_field_pm_per_V": 5.81, "of_the_largest_r": {"light_polarised": "at θ = 62° from z and φ = −30° from x", "field": "along [1 −1 1]", "electrons_part_pm_per_V": 2.72, "ions_part_pm_per_V": 7.12, "clamped_permittivity_along_the_field": 28.7, "vibrations_that_give_most": [{"frequency_cm-1": 162, "part_pm_per_V": 2.99, "kinetic_energy": "45% on S, 32% on Bi and 17% on O"}, {"frequency_cm-1": 183, "part_pm_per_V": 1.74, "kinetic_energy": "73% on S and 24% on Y"}, {"frequency_cm-1": 94, "part_pm_per_V": 1.05, "kinetic_energy": "46% on Y, 40% on Bi and 10% on S"}]}, "of_the_largest_n3r_over_the_permittivity": {"light_polarised": "at θ = 59° from z and φ = −30° from x", "field": "at θ = 54° from z and φ = −30° from x", "refractive_index": 2.561, "r_pm_per_V": 9.75, "electrons_part_pm_per_V": 2.8, "ions_part_pm_per_V": 6.96, "clamped_permittivity_along_the_field": 28.2, "vibrations_that_give_most": [{"frequency_cm-1": 162, "part_pm_per_V": 2.36, "kinetic_energy": "45% on S, 32% on Bi and 17% on O"}, {"frequency_cm-1": 183, "part_pm_per_V": 1.97, "kinetic_energy": "73% on S and 24% on Y"}]}, "r_pm_per_V": {"r13": -8.26, "r51": -6.22, "r22": -2.36, "r33": -2.18}, "electrons_parts_pm_per_V": {"r13": -1.65, "r51": -1.63, "r22": -1.59, "r33": 0.17}, "ions_parts_pm_per_V": {"r13": -6.61, "r51": -4.59, "r22": -0.77, "r33": -2.36}, "refractive_indices_for_light_polarised": {"across c": 2.557, "along c": 2.573}}, "ground_state": {"method": "r²SCAN", "program": "dft", "energy_above_hull_meV_per_atom": 61, "magnetic_order": "none"}, "notes_on_the_results": {"notes": ["The electrons' response keeps r²SCAN's own gap, which is about 3.2 eV on its k-mesh, though a mesh can miss the band edges. The cell is clamped, as above its acoustic resonances, so the part that a piezoelectric strain adds is left out.", "The product n³r is largest for about the same light and field as r."]}, "run_times": {"this_property": ["r²SCAN DFPT Raman tensors and χ⁽²⁾ with their ground state (5 atoms, 48 k-points, 405-point k-mesh for the density and further k-points of its own for the field's response): 28 s on 16 vCPUs (Intel Xeon).", "r²SCAN DFPT Γ-point phonons, permittivity and Born charges with their ground state (5 atoms, 144 k-points, further k-points of its own for the field's response): 23 s on 4 vCPUs (Intel Xeon).", "Together these used 9.0 vCPU-minutes."]}}